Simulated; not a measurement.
{"formula": "Ba3MnTi2O9", "space_group": "P-3m1", "property": "band gap", "method": {"name": "HSE06, without phonons or spin–orbit coupling", "program": "dft", "known_error": "In our tests on 44 magnetic insulators of 3d metals, HSE06 missed the measured gap, mostly an edge of absorption, by 0.7 eV on average, and was usually too wide."}, "notes": ["Whether the gap is direct is judged in the zone of the magnetic cell, which is twice as large as the crystal's primitive cell and folds its bands.", "Excitations within a partly filled d shell can absorb light far below this gap.", "The remaining notes are on the crystal's structure and ground state.", "r²SCAN+U can choose the wrong magnetic order, or give one to a crystal that really has none."], "values": {"band_gap_eV": 2.9, "gap_type": "indirect", "least_direct_gap_eV": 3.01, "sizes_of_the_largest_moments_within_atomic_spheres_μB": {"Mn": 2.67}}, "structure": {"cell": {"a": 5.607, "c": 6.868}, "sites": [["Ba", "1a", 0, 0, 0], ["Ba", "2d", "1/3", "2/3", 0.3359], ["Mn", "1b", 0, 0, 0.5], ["Ti", "2d", "1/3", "2/3", 0.8313], ["O", "3e", 0.5, 0, 0], ["O", "6i", 0.1643, 0.8357, 0.6641]], "relaxed_in": "r²SCAN+U (U = 1.7 eV on Mn and 1.4 eV on Ti)", "starting_structure": "a calculated one from the Alexandria database"}, "ground_state": {"method": "r²SCAN+U", "program": "dft", "energy_above_hull_meV_per_atom": 43, "band_gap_eV": 1.83, "magnetic_order": "antiferromagnetic"}, "run_times": {"this_property": ["HSE06 single point with band energies (30 atoms, 18 k-points, bands at 10 k-points, spin-polarised): 1.9 min on 16 vCPUs (AMD EPYC)."]}}